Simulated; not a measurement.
{"formula": "MnPd2Cu5", "space_group": "Pbam", "property": "Bader charges", "method": {"name": "r²SCAN, with Bader's analysis of the density", "program": "our DFT code", "known_error": "In our tests on over 100 crystals, our DFT code's and VASP's mean charges of an element differed by 0.01 e in the median, and by about 0.3 e at most, in perchlorates, where our DFT code's match a calculation with all the electrons."}, "notes": ["A Bader charge is not an oxidation state: in a salt it's usually smaller, and in an alloy it also counts how the atoms share the space.", "Our own script averages the atoms' charges, and gives any maximum of the density on a bond between two like atoms of a non-metal or metalloid to those atoms.", "Electrons between the atoms, as in an electride, count as an atom's unless the density has a maximum there.", "The remaining notes are on the crystal's structure and ground state.", "r²SCAN can give a metal moments that are too large, or that the real one lacks, and can choose the wrong order."], "values": {"mean_charges_e": {"Mn": 0.83, "Pd": -0.52, "Cu": 0.04}, "mean_basin_volumes_Å3": {"Mn": 10.8, "Pd": 16.3, "Cu": 11.8}}, "structure": {"cell": {"a": 5.261, "b": 10.508, "c": 3.703}, "sites": [["Mn", "2a", 0, 0, 0], ["Pd", "4h", 0.2482, 0.375, 0.5], ["Cu", "2c", 0, 0.5, 0], ["Cu", "4g", 0.0016, 0.7485, 0], ["Cu", "4h", 0.2455, 0.6281, 0.5]], "relaxed_in": "r²SCAN", "starting_structure": "a calculated one from the Alexandria database"}, "ground_state": {"method": "r²SCAN", "program": "our DFT code", "energy_above_hull_meV_per_atom": 21, "magnetic_order": "antiferromagnetic"}, "run_times": {"this_property": ["Our DFT code, r²SCAN single point with Bader charges (16 atoms, 420 k-points, spin-polarised): 89 s on 16 vCPUs (AMD EPYC)."]}}